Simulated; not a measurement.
{"formula": "Cu2MnSnS4", "space_group": "I-42m", "property": "Mössbauer parameters", "of": {"nucleus": "119Sn"}, "method": {"name": "r²SCAN", "program": "dft", "known_error": "In our tests its isomer shifts missed 27 measured ones by 0.12 mm/s on average, and its splittings were typically a quarter off, and too large for tin(II)."}, "notes": ["The parameters are for atoms at rest. The splitting has the sign of eQVzz, for the excited nucleus's tabulated quadrupole moment Q of −132 mb (Stone, IAEA, INDC(NDS)-0833, 2021).", "The hyperfine field rests on the calculated magnetic order, leaves out its orbital and dipolar parts, and isn't given as a value. At Sb in Pd₂MnSb it was 15% too large (Phys. Rev. C 13, OSTI 7362589).", "The isomer shift is against CaSnO₃ or SnO₂, from the density at the nucleus by a straight line that is fitted to measured shifts. How well it ranks similar crystals hasn't been tested.", "Spin–orbit coupling is left out, which can move the gradients at and beside Sn. In our tests it moved some heavy elements' by next to nothing, and Bi's in Bi₂Se₃ by over half.", "The gradients are those of the magnetic state, whose order, uneven filling of the orbitals or slight distortion can give a site a gradient or an asymmetry that the structure's symmetry forbids.", "Where the asymmetry is near 1, the signs and Vzz's axis say little.", "The remaining notes are on the crystal's structure and ground state.", "r²SCAN can choose the wrong magnetic order, or give one to a crystal that really has none."], "caution": "The crystal's structure or ground state is in some doubt; see the notes after the results.", "structure": {"cell": {"a": 5.484, "c": 10.808}, "sites": [["Cu", "4d", 0, 0.5, 0.25], ["Mn", "2a", 0, 0, 0], ["Sn", "2b", 0, 0, 0.5], ["S", "8i", 0.2481, 0.2481, 0.1349]], "relaxed_in": "r²SCAN", "starting_structure": "a calculated one from the Materials Project"}, "values": {"sites": {"Sn": {"isomer_shift_mm_per_s": 1.63, "quadrupole_splitting_mm_per_s": -0.01, "Vzz_1e21_V_per_m2": 0.085, "asymmetry": 0.82, "Vzz_axis": "at 51° to its shortest bond (to S)", "contact_hyperfine_field_T": null}}}, "ground_state": {"method": "r²SCAN", "program": "dft", "energy_above_hull_meV_per_atom": 7, "magnetic_order": "antiferromagnetic"}, "notes_on_the_results": {"notes": ["At Sn the calculation gives a contact hyperfine field of zero.", "By Löwdin's projections, Sn's valence shell holds 1.24 s and 1.97 p electrons, of which the p orbital along the axis of Vzz holds 0.66 electrons, and the two across it 0.65 each on average. These counts move charge from anions to cations, so they compare only between sites with like neighbours, and to about 0.03 electron. So small an imbalance says little about the gradient. In a few test crystals an s electron was worth about +3.6 mm/s of shift, and a p electron −0.4.", "The remaining notes are on the crystal's structure and ground state.", "Without a U, the gap in r²SCAN of a compound with moments on an open d shell can be several times too narrow."]}, "run_times": {"this_property": ["r²SCAN single point with electric field gradients (16 atoms, 128 k-points, spin-polarised): 70 s on 16 vCPUs (AMD EPYC).", "r²SCAN single point (16 atoms, 128 k-points, spin-polarised): 1.8 min on 16 vCPUs (AMD EPYC).", "Together these used 47 vCPU-minutes."]}}